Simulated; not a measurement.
{"formula": "La2GaSe", "space_group": "Cmcm", "property": "electric field gradients and quadrupole couplings", "method": {"name": "r²SCAN+rVV10", "program": "dft", "known_error": "In our tests on 74 crystals, 83 quadrupole couplings of various elements lay typically 10% from the measured ones, and within 25% four times in five, though small ones can be far off."}, "notes": ["The gradients are for atoms at rest. Vzz is the tensor's principal value of largest size. A coupling is the size of eQVzz/h, for the isotope's tabulated quadrupole moment Q (Stone, IAEA, INDC(NDS)-0833, 2021). A site's number counts its element's sites in the structure's order."], "caution": "Some of these results are doubtful; see the notes after them.", "values": {"sites": {"La1": {"Vzz_1e21_V_per_m2": -2.73, "asymmetry": 0.41, "isotope": "139La", "quadrupole_coupling_size_MHz": 13.6, "highest_NQR_line_MHz": 2.87}, "La2": {"Vzz_1e21_V_per_m2": -2.8, "asymmetry": 0.54, "isotope": "139La", "quadrupole_coupling_size_MHz": 13.9, "highest_NQR_line_MHz": 2.89}, "Ga": {"Vzz_1e21_V_per_m2": -5.0, "asymmetry": 0.52, "Vzz_axis": "along a", "isotope": "69Ga", "quadrupole_coupling_size_MHz": 20.7, "highest_NQR_line_MHz": 10.8}, "Se": {"Vzz_1e21_V_per_m2": -3.18, "asymmetry": 0.31}}}, "structure": {"cell": {"a": 4.463, "b": 23.947, "c": 4.243}, "sites": [["La", "4c", 0, 0.0656, 0.25], ["La", "4c", 0, 0.3169, 0.25], ["Ga", "4c", 0, 0.4654, 0.25], ["Se", "4c", 0, 0.1912, 0.25]], "relaxed_in": "r²SCAN+rVV10", "starting_structure": "a calculated one from the Alexandria database"}, "ground_state": {"method": "r²SCAN+rVV10", "program": "dft", "energy_above_hull_meV_per_atom": 32, "magnetic_order": "none"}, "notes_on_the_results": {"notes": ["By Löwdin's projections, Ga's p orbital along the axis of Vzz holds 0.87 electrons, and the two across it 0.77 each on average. These counts move charge from anions to cations, so they compare only between sites with like neighbours, and to about 0.03 electron. In our tests an imbalance of under 0.2 electron followed the gradient poorly.", "At La1, La2 and Se, a coarser mesh of k-points may change the gradient by up to a quarter, or by 0.04 × 10²¹ V/m² where it is small."]}, "run_times": {"this_property": ["r²SCAN+rVV10 single point with electric field gradients, 2 runs (8 atoms): 17 s (810 k-points) and 36 s (1,760 k-points) on 16 vCPUs (AMD EPYC).", "r²SCAN+rVV10 single point (8 atoms, 480 k-points): 19 s on 16 vCPUs (AMD EPYC).", "Together these used 19 vCPU-minutes."]}}